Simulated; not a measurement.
{"formula": "Ti3Si", "space_group": "Cmcm", "property": "Bader charges", "method": {"name": "r²SCAN, with Bader's analysis of the density", "program": "our DFT code", "known_error": "In our tests on over 100 crystals, our DFT code's and VASP's mean charges of an element differed by 0.01 e in the median, and by about 0.3 e at most, in perchlorates, where our DFT code's match a calculation with all the electrons."}, "notes": ["Sites are numbered by element in the order of the structure's list, and are given only where an element's atoms differ by 0.05 e or more.", "A Bader charge is not an oxidation state: in a salt it's usually smaller, and in an alloy it also counts how the atoms share the space.", "Our own script averages the atoms' charges, and gives any maximum of the density on a bond between two like atoms of a non-metal or metalloid to those atoms.", "Electrons between the atoms, as in an electride, count as an atom's unless the density has a maximum there."], "caution": "The crystal's structure or ground state is in some doubt; see the notes after the results.", "values": {"mean_charges_e": {"Ti": 0.67, "Si": -2.01}, "charges_of_unlike_sites_e": {"Ti1": 0.71, "Ti2": 0.65}, "mean_basin_volumes_Å3": {"Ti": 13.0, "Si": 23.2}}, "structure": {"cell": {"a": 5.926, "b": 9.376, "c": 4.479}, "sites": [["Ti", "4c", 0, 0.1457, 0.25], ["Ti", "8g", 0.2297, 0.4032, 0.25], ["Si", "4c", 0, 0.6689, 0.25]], "relaxed_in": "r²SCAN", "starting_structure": "a calculated one from the Open Quantum Materials Database"}, "ground_state": {"method": "r²SCAN", "program": "our DFT code", "energy_above_hull_meV_per_atom": 47, "magnetic_order": "antiferromagnetic"}, "notes_on_the_results": {"notes": ["The remaining notes are on the crystal's structure and ground state.", "Another structure of this formula, one from the Materials Project in space group P4_2/n, lies 39 meV per atom below the crystal.", "Only some starts reach its moments, and DFT often gives such a metal moments that the real one lacks, so this one's may not be real."]}, "run_times": {"this_property": ["Our DFT code, r²SCAN single point with Bader charges (16 atoms, 378 k-points, spin-polarised): 63 s on 16 vCPUs (AMD EPYC)."]}}